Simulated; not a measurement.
{"formula": "Ba2ZnWO6", "space_group": "Fm-3m", "property": "effective masses", "method": {"name": "r²SCAN without spin–orbit coupling or phonons, as the bare bands' conductivity masses, averaged over each edge's carriers at 300 K", "program": "The DFT code and BoltzTraP2 26.3.1", "known_error": "In our tests against HSE06 with spin–orbit coupling, r²SCAN's mean masses were 8% off for the electrons of 12 semiconductors and 13% off for the holes of nine, which were mostly too light."}, "notes": ["The distance to the next band is the least at one k-point, among the states within 0.1 eV of the edge.", "Spin–orbit coupling on its heavy atoms can change the masses markedly.", "Coordinates of k are in the reciprocal axes of the conventional cell.", "The remaining notes are on the crystal's structure and ground state.", "In a wide-gap oxide of Ti, V, Nb, Ta, Mo or W, the gap in r²SCAN is typically 0 to 15% below the measured edge of absorption, by our tests."], "caution": "Some of these results are doubtful; see the notes after them.", "values": {"electron_mass_mₑ": 1.6, "electron_density_of_states_mass_mₑ": 3.6, "effective_density_of_conduction_states_at_300_K_per_cm3": 1.7e+20, "conduction_bottom_at": "X", "distance_to_the_next_conduction_band_eV": 0.65, "hole_mass_mₑ": 1.0, "hole_density_of_states_mass_mₑ": 9.6, "effective_density_of_valence_states_at_300_K_per_cm3": 7.4e+20, "valence_top_at": "near k = (0.44, 0.44, 0.05)", "distance_to_the_next_valence_band_eV": 0.0}, "structure": {"cell": {"a": 8.126}, "sites": [["Ba", "8c", 0.25, 0.25, 0.25], ["Zn", "4a", 0, 0, 0], ["W", "4b", 0.5, 0.5, 0.5], ["O", "24e", 0.2627, 0, 0]], "relaxed_in": "r²SCAN", "starting_structure": "a calculated one from the Materials Project"}, "ground_state": {"method": "r²SCAN", "program": "dft", "energy_above_hull_meV_per_atom": 0, "magnetic_order": "none"}, "notes_on_the_results": {"notes": ["HSE06 puts the valence top at Γ, so the holes' masses may differ from these."]}, "run_times": {"this_property": ["r²SCAN single point with band energies, 3 runs (10 atoms, 4×4×4 k-mesh): from 2 s (bands at 1 k-point) to 9 s (bands at 124 k-points) on 4 vCPUs, summing to 16 s.", "r²SCAN single point with band energies, 4 runs (10 atoms, 4×4×4 k-mesh): from 6 s (bands at 257 k-points) to 8 s (bands at 254 k-points) on 16 vCPUs, summing to 27 s.", "BoltzTraP2, band interpolation and Boltzmann transport (10 atoms, 9 bands, 615 irreducible k-points): 24 s on 4 vCPUs (AMD EPYC).", "Together these used 9.9 vCPU-minutes."]}}